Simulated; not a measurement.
{"formula": "AgAuTeS3", "space_group": "P2_1/m", "property": "optical response and colour of a metal", "method": {"name": "r²SCAN", "program": "dft", "known_error": "In our tests on 21 metals, its reflectance near 633 nm missed the measured one by 4 percentage points in the median, but by 19 to 28 in copper, TiN and AuAl₂, and in an earlier test by 38 in VN."}, "notes": ["The spectrum is that of independent particles, without local fields or spin–orbit coupling. The free electrons' damping isn't calculated, but taken as 0.1 eV. The transitions between bands are smeared by 0.1 eV, and their lifetimes, which would smooth peaks and dips, are left out.", "A reflectance is a flat surface's at normal incidence, and the colour is that of its mirror reflection in daylight. They and ε are means over polarisations. The film is free-standing and has that mean ε, and the sunlight is AM1.5G. The sphere is far smaller than the wavelength, and a value for a range is a mean over photon energy.", "The remaining notes are on the crystal's structure and ground state.", "The ground state's two gaps alone don't show whether spin–orbit coupling has inverted the bands.", "r²SCAN puts Cu's and Ag's filled d levels too high, so such a compound's gap is typically 0.6 to 1.1 eV too narrow, and can close."], "caution": "Some of these results are doubtful; see the notes after them.", "structure": {"cell": {"a": 4.466, "b": 7.578, "c": 8.287, "beta": 91.45}, "sites": [["Ag", "2e", 0.4898, 0.25, 0.6587], ["Au", "2a", 0, 0, 0], ["Te", "2e", 0.4426, 0.25, 0.3301], ["S", "2e", 0.2968, 0.25, 0.9411], ["S", "4f", 0.0979, 0.0067, 0.2849]], "relaxed_in": "r²SCAN", "starting_structure": "a calculated one, made by putting other elements into a structure from the Materials Project or the Crystallography Open Database and relaxing it with the learned potential PET-OMat"}, "values": {"unscreened_plasma_energy_of_free_electrons_eV": null, "polarisation_of_plasmon_and_onset": "none, as they are those of the mean ε", "lowest_plasmon_eV": null, "interband_onset_eV": 0.93, "reflectance_percent": {"450 nm": 37, "550 nm": 35, "633 nm": 36, "650 nm": 35}, "permittivity_at_633_nm": {"ε1": 12, "ε2": 7.8}, "interband_ε2": {"0.5 eV": 0.0, "0.75 eV": 0.02, "1 eV": 2.1, "1.25 eV": 6.1, "1.5 eV": 8.9, "2 eV": 8.2, "3 eV": 12, "5 eV": 6.2}, "colour_CIELAB": {"L*": 66, "a*": 0, "b*": -2, "C*": 3}, "sunlight_absorbed_by_an_opaque_piece_percent": 64, "daylight_through_a_10_nm_film_percent": 42, "width_of_hyperbolic_range_eV": 0.0, "absorption_of_a_small_sphere_in_water_um2_per_um3": {"400 to 700 nm": 9.4, "700 to 1350 nm": 2.5}, "mean_interband_ε2_from_800_to_2500_nm": 3.4}, "ground_state": {"method": "r²SCAN", "program": "dft", "energy_above_hull_meV_per_atom": 18, "magnetic_order": "none"}, "notes_on_the_results": {"notes": ["In this method it is a semimetal, whose few free carriers depend on how the Fermi level is smeared. Their plasma energy comes out under 0.1 eV, which is too rough to count as a value, and the plasmon gets none either.", "Up to 8 eV, the mean ε₂ of the transitions between bands has local peaks of 9.2 at 1.6 eV, 12 at 3.0 eV and 7.7 at 5.3 eV. It first reaches 1 at 0.93 eV.", "At 633 nm, depending on the polarisation, the reflectance runs from 30 to 39%, a contrast of 9 points.", "The absorption of a small sphere of it in water has no strong, clear peak between 0.5 and 5 eV, but rises to 37 μm² per μm³ by 5 eV. The sphere's plasmon needs ε₁ near −3.5 and a small ε₂.", "From 6.56 eV to 8 eV, the highest that is looked at, ε₁ is negative for one polarisation and positive for another, and that is the widest of several such stretches. But to count as hyperbolic it has to be larger in size than ε₂ in both, and no such range is 0.05 eV wide. Within that stretch it comes nearest at 7.26 eV, where ε is −1.5 + 6.1i along b and 1.4 + 6.0i at 30° from a."]}, "run_times": {"this_property": ["r²SCAN single point with independent-particle optics (12 atoms, 224 k-points, 79 empty bands): 4.0 min on 16 vCPUs (AMD EPYC)."]}}